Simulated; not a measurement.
{"formula": "Gd3Al5O12", "space_group": "Ia-3d", "property": "core-level binding energy in X-ray photoemission", "of": {"line": "Gd 3d5/2"}, "method": {"name": "HSE06 without the valence electrons' spin–orbit coupling, with a core electron taken out of one atom in a supercell of 80 atoms, and the valence electrons relaxed (ΔSCF), but with at most seven electrons in that atom's 4f shell", "program": "The DFT code for the core holes, with the earlier builds' PAW data, and the DFT code for the rest", "known_error": "In our tests without moments, this calculation in HSE06 put 15 measured lines of elements past Ti too low by 0.4 to 2.8 eV. From a many-body calculation of the free atom, the DFT code estimates that HSE06 puts this level 5.1 eV (0.43%) too low, which isn't added."}, "notes": ["The spins were started in the crystal's antiferromagnetic order. The calculated moment on Gd, if it is real, would split the line into a multiplet. The hole's spin is lined up with it in the cheaper way, and only that one energy is given. Whether the hole leaves its atom in the same spin state isn't checked.", "Counted from the valence band's top, an energy tells as much of that top as of the atom's charge, and a spectrum that is counted from the Fermi level would lie higher.", "A real line of Gd is often split, since a hole can change the filling of the f shell or couple to it, and this gives only one energy for it.", "The energies are the calculation's own, with no measured line to set their scale. In the supercell, the DFT code's search for a lower state of the electrons was off. Satellites, vibrations and surfaces are left out.", "The remaining notes are on the crystal's structure and ground state.", "The gap in r²SCAN is typically 20 to 30% too narrow, by our tests.", "r²SCAN can choose the wrong magnetic order, or give one to a crystal that really has none."], "caution": "The crystal's structure or ground state is in some doubt; see the notes after the results.", "values": {"binding_energy_from_the_valence_band_top_eV": 1179.39, "counted_from": "the valence band's top"}, "structure": {"cell": {"a": 12.107}, "sites": [["Gd", "24c", 0.125, 0, 0.25], ["Al", "16a", 0, 0, 0], ["Al", "24d", 0.375, 0, 0.25], ["O", "96h", 0.0317, 0.049, 0.6483]], "relaxed_in": "r²SCAN", "starting_structure": "a calculated one from the Materials Project"}, "ground_state": {"method": "r²SCAN", "program": "dft", "energy_above_hull_meV_per_atom": 0, "magnetic_order": "antiferromagnetic", "kind_of_order_is_decided_in_this_method": false}, "notes_on_the_results": {"notes": ["The 4f shell of the atom with the hole is limited to the seven electrons of Gd³⁺, as in the final state of the main line. The hole would otherwise draw in more. The limit also keeps the empty 4f orbitals out of ordinary bonding, which may make the energy a little too high.", "The same calculation in plain r²SCAN gives 1184.04 eV. Part of that difference is the core's own, and alike in all of the element's crystals.", "The hole leaves the supercell charged. The DFT code adds 0.56 eV for its periodic images, with the electrons' permittivity of 3.9 that it gives in PBEsol.", "The remaining notes are on the crystal's structure and ground state.", "The magnetic order is undecided, since the lowest states are too close to rank with confidence.", "The gap depends on the order: in r²SCAN and on the same k-points, another state, with a net moment of 7.0 μB per formula unit, has a gap that is 0.13 eV narrower."]}, "run_times": {"this_property": ["HSE06 single point (80 atoms, 2×2×2 k-mesh, spin-polarised): 1.9 min on 16 vCPUs (AMD EPYC).", "PBEsol DFPT permittivity and Born charges with their ground state (80 atoms, 3×3×3 k-mesh, further k-points of its own for the field's response, spin-polarised): 3.2 min on 16 vCPUs (AMD EPYC).", "pydefect, image-charge correction: 3 s on 4 vCPUs (AMD EPYC).", "r²SCAN single point (80 atoms, 2×2×2 k-mesh, spin-polarised): 23 s on 16 vCPUs (AMD EPYC).", "HSE06 ΔSCF core-level binding energy from a ground state and a core-hole run (80 atoms, 2×2×2 k-mesh, spin-polarised): 4.9 min on 16 vCPUs (Intel Xeon).", "r²SCAN ΔSCF core-level binding energy from a ground state and a core-hole run (80 atoms, 2×2×2 k-mesh, spin-polarised): 61 s on 16 vCPUs (Intel Xeon).", "Together these used 3.0 vCPU-hours."]}}